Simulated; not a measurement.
{"formula": "Li3NpPu2Te6", "space_group": "C2/m", "property": "a calculation that gave no result", "of": {"calculation": "the spins' linear response", "settings": {"transition": "Curie", "functional": "r2SCAN"}}, "method": {"name": "the spins' linear response, for the crystal as relaxed in r²SCAN+rVV10", "program": "dft"}, "notes": ["The remaining notes are on the crystal's structure and ground state.", "A partly filled 5f shell has several states in r²SCAN, and a calculation can end in one that is up to 0.1 eV per atom above the lowest, with another gap and another ranking of the magnetic orders.", "The ground state's moments on neptunium and plutonium are the spins alone, without the orbital moments that spin–orbit coupling brings. The real moments on neptunium and plutonium, and their order, may be quite different, or they may vanish.", "r²SCAN+rVV10 can choose the wrong magnetic order, or give one to a crystal that really has none."], "caution": "The crystal's structure or ground state is in some doubt; see the notes after the results.", "structure": {"cell": {"a": 7.691, "b": 13.266, "c": 7.446, "beta": 109.97}, "sites": [["Li", "2a", 0, 0, 0], ["Li", "4g", 0, 0.3337, 0], ["Np", "2d", 0, 0.5, 0.5], ["Pu", "4h", 0, 0.1668, 0.5], ["Te", "4i", 0.2514, 0, 0.7585], ["Te", "8j", 0.2475, 0.1668, 0.2402]], "relaxed_in": "r²SCAN+rVV10", "starting_structure": "a calculated one from the Alexandria database"}, "ground_state": {"method": "r²SCAN+rVV10", "program": "dft", "energy_above_hull_meV_per_atom": 1, "magnetic_order": "ferromagnetic", "kind_of_order_is_decided_in_this_method": false}, "notes_on_the_results": {"notes": ["The calculation in r²SCAN gave no ordering temperature. The order doesn't hold on the finer mesh, since some of its spins turn over, so there are no values.", "The remaining notes are on the crystal's structure and ground state.", "The magnetic order is undecided, since an order that lay near or below parallel spins in rougher runs has no final run on this structure.", "In r²SCAN+rVV10, a gap as narrow as this crystal's is often half the real one, or less."]}, "run_times": {"this_calculation": ["r²SCAN single point (24 atoms, 24 k-points, spin-polarised, light settings): 2.5 min on 16 vCPUs (Intel Xeon).", "r²SCAN single point with exchange couplings, with its SCF unconverged, 2 runs (24 atoms, 150 k-points, spin-polarised): 12 to 33 min each on 32 vCPUs (Intel Xeon).", "r²SCAN single point with exchange couplings (24 atoms, 150 k-points, spin-polarised): 2.9 h on 32 vCPUs (Intel Xeon).", "Together these used 118 vCPU-hours."]}}